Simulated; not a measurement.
{"formula": "Ba2Bi2O2Se3", "space_group": "C2/m", "property": "relaxed structure and formation energy", "method": {"name": "r²SCAN+rVV10", "program": "dft", "known_error": "On compounds with a large volume per atom in our tests, it missed measured formation enthalpies by 0.06 eV per atom and volumes by 1.7% on average. Its competing phases and elements may have used any of our builds. Put on one zero, their energies agreed within 0.13 meV per atom in nine of ten, but about one magnetic run in fifty ended in another state."}, "notes": ["The values with spin–orbit coupling rest on a further run, with no atom moved. All the others leave it out. In our tests on four compounds of Pb, formation energies lay 0.12 eV per atom below measured enthalpies on average without the coupling, and 0.03 below with it.", "The hull is built from a list of measured and predicted phases of these elements, in the same method. Most of those were relaxed by a learned potential and then loosely by DFT, which in a few left the potential's cell as it was.", "Without spin–orbit coupling, which lowers free atoms of Tl, Pb, Bi and Po, the cohesive energy is too high.", "A label such as Se1 counts that element's sites, in the structure's order.", "Without spin–orbit coupling, the gap in r²SCAN+rVV10 of a compound of Pb, Bi or Po can be far wider than the real one, as it is in PbTe and Bi₂Te₃.", "With spin–orbit coupling a gap in r²SCAN+rVV10 is usually too narrow, so it needn't be nearer the real one than the gap without."], "values": {"formation_energy_eV_per_atom": -1.737, "energy_above_hull_meV_per_atom": 0, "cohesive_energy_eV_per_atom": 4.33, "band_gap_eV": 1.62, "gap_is_direct": false, "least_direct_gap_eV": 1.67, "density_g_per_cm3": 6.74, "volume_Å3_per_atom": 26.31, "magnetic_order": "none", "formation_energy_with_spin_orbit_eV_per_atom": -1.667, "band_gap_with_spin_orbit_eV": 1.18, "least_direct_gap_with_spin_orbit_eV": 1.18, "dimensions_of_bonding": 3, "is_polar": false, "nearest_neighbours_Å": {"Bi–O": 2.08, "Ba–O": 2.6, "Bi–Se": 2.91}, "neighbours": {"Ba": "3 O (2 at 2.60 and 1 at 2.64 Å) and 5 Se (1 at 3.32, 2 at 3.51 and 2 at 3.64 Å)", "Bi": "1 O at 2.08 Å and 4 Se (2 at 2.91 and 2 at 3.01 Å) [BiOSe₄ square pyramid]", "O": "1 Bi at 2.08 Å and 3 Ba (2 at 2.60 and 1 at 2.64 Å)", "Se1": "4 Bi at 3.01 Å and 2 Ba at 3.32 Å", "Se2": "2 Bi at 2.91 Å (92° apart) and 4 Ba (2 at 3.51 and 2 at 3.64 Å)"}, "shortest_distances_of_other_pairs_Å": {"Ba–Bi": 3.86}, "lowest_mixture_of_other_formulas": [{"formula": "Bi2O2Se", "space_group": "I4/mmm", "share_of_atoms": 0.556, "formation_energy_eV_per_atom": -1.115, "structure_is_from": "the Materials Project"}, {"formula": "BaSe", "space_group": "Fm-3m", "share_of_atoms": 0.444, "formation_energy_eV_per_atom": -2.395, "structure_is_from": "the Materials Project"}], "energy_above_that_mixture_meV_per_atom": -53}, "measured": ["Measured at 295 K, in space group P2_1/c: a = 9.820 Å, b = 4.190 Å, c = 13.904 Å and β = 123.69° (Panella et al., Chemistry of Materials, 2016; COD 4002663). The relaxed volume is 0.5% smaller. The relaxed crystal is more symmetric than the measured one: its cell's shape differs by strains of up to 0.3%, and its atoms are displaced by up to 0.09 Å. The measured crystal has twice as many atoms in its primitive cell.", "Measured on Ba2Bi2Se3O2 (P21/c): volume 26.45 Å³/atom (295 K, diffraction)."], "structure": {"cell": {"a": 13.905, "b": 4.18, "c": 9.781, "beta": 123.6}, "sites": [["Ba", "4i", 0.0989, 0, 0.3963], ["Bi", "4i", 0.3135, 0, 0.8668], ["O", "4i", 0.3138, 0, 0.6543], ["Se", "2a", 0, 0, 0], ["Se", "4i", 0.3611, 0, 0.2709]], "relaxed_in": "r²SCAN+rVV10", "before_relaxation": {"source": "a measured one from the Crystallography Open Database", "space_group": "P2_1/c", "cell": {"a": 9.82, "b": 4.19, "c": 13.904, "beta": 123.69}, "sites": [["Ba", "4e", 0.3945, 0.008, 0.0979], ["Bi", "4e", 0.1338, 0.003, 0.6872], ["O", "4e", 0.3489, 0.517, 0.1842], ["Se", "2a", 0, 0, 0], ["Se", "4e", 0.2796, 0.009, 0.3636]]}}, "notes_on_the_results": {"notes": ["DFT reaches this structure both by itself and after a learned potential has taken the relaxation's first steps. No distortion of lower symmetry was looked for, except any that an order of spins or orbitals brings, so the crystal may be unstable against one.", "The crystal's relaxation began in space group P2_1/c with 18 atoms in the primitive cell, and ended within 0.03 Å of the higher symmetry of space group C2/m.", "Through its 3 O and 5 Se, Ba shares faces with 3 Ba and 1 Bi, edges with 4 Ba and 3 Bi, and corners with 1 Ba and 6 Bi. Through its 1 O and 4 Se, Bi shares a face with 1 Ba, edges with 3 Ba and 3 Bi, and corners with 6 Ba and 2 Bi (Bi–Se–Bi 180°).", "The formation energy is relative to bcc Ba, rhombohedral Bi, O₂ molecules and trigonal Se.", "No other structure of this formula was found to lie lower.", "No moments survive from a start with parallel spins.", "The band gap is indirect, from the zone-boundary point k = (1, 0, 0) to the zone-boundary point k = (1, 0, −0.5). The least direct gap lies at the zone-boundary point k = (1, 0, 0). Here k is in the reciprocal axes of the conventional cell."]}, "run_times": {"relaxation_and_ground_state": ["r²SCAN+rVV10 single point, 2 runs (18 atoms, 24 k-points, spin-polarised): 10 to 11 s each on 16 vCPUs (AMD EPYC).", "r²SCAN+rVV10 single point, 3 runs (9 atoms): from 6 s (30 k-points) to 17 s (180 k-points) on 4 vCPUs (AMD EPYC), summing to 33 s.", "r²SCAN+rVV10 relaxation, 4 runs: from 6 s (9 atoms, 48 k-points, 2 steps) to 17 s (18 atoms, 24 k-points, 8 steps) on 16 vCPUs (AMD EPYC), summing to 47 s.", "r²SCAN+rVV10 single point with band energies (9 atoms, 48 k-points, bands at 90 k-points): 8 s on 16 vCPUs (AMD EPYC).", "r²SCAN+rVV10 single point with band energies (9 atoms, 48 k-points, bands at 20 k-points): 8 s on 4 vCPUs (AMD EPYC).", "r²SCAN+rVV10+SOC single point with band energies, 2 runs (9 atoms, 30 k-points): 12 s (bands at 12 k-points) and 18 s (with a search for the band edges over many further k-points) on 16 vCPUs (AMD EPYC).", "Together these used 31 vCPU-minutes."]}}